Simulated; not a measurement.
{"formula": "Ag4GaAl7", "space_group": "P-3m1", "property": "optical response and colour of a metal", "method": {"name": "r²SCAN", "program": "dft", "known_error": "In our tests on 21 metals, its reflectance near 633 nm missed the measured one by 4 percentage points in the median, but by 19 to 28 in copper, TiN and AuAl₂, and in an earlier test by 38 in VN."}, "notes": ["The spectrum is that of independent particles, without local fields or spin–orbit coupling. The free electrons' damping isn't calculated, but taken as 0.1 eV. The transitions between bands are smeared by 0.1 eV, and their lifetimes, which would smooth peaks and dips, are left out.", "A reflectance is a flat surface's at normal incidence, and the colour is that of its mirror reflection in daylight. They and ε are means over polarisations. The film is free-standing and has that mean ε, and the sunlight is AM1.5G. The sphere is far smaller than the wavelength, and a value for a range is a mean over photon energy. The dip is the lowest clear local minimum from 390 to 750 nm, and its place is only rough.", "r²SCAN puts the filled d bands of Ag too high, so any transitions from them begin too low, in a true metal by some tenths of an eV.", "The lowest plasmon is taken as the first energy at which ε₁ rises through zero with an ε₂ under 2, or under 5 if that zero is sharp. The strongest peak of energy loss can lie far higher. Over 8 eV ε₁ often grazes zero, so the plasmon can be many eV wide, and another zero could have counted. Its energy hasn't been tested against measurement."], "values": {"unscreened_plasma_energy_of_free_electrons_eV": 6.83, "least_unscreened_plasma_energy_over_polarisations_eV": 5.03, "polarisation_of_plasmon_and_onset": "across c", "lowest_plasmon_eV": 12.91, "interband_onset_eV": null, "reflectance_percent": {"450 nm": 76, "550 nm": 78, "633 nm": 82, "650 nm": 82}, "permittivity_at_633_nm": {"ε1": -30, "ε2": 25}, "dip_in_reflectance": {"wavelength_nm": 430, "reflectance_percent": 75}, "interband_ε2": {"0.5 eV": 171, "0.75 eV": 107, "1 eV": 67, "1.25 eV": 41, "1.5 eV": 44, "2 eV": 23, "3 eV": 14, "5 eV": 2.5}, "plasmonic_quality_−ε1/ε2_at_633_nm": 1.2, "colour_CIELAB": {"L*": 91, "a*": 1, "b*": 2, "C*": 3}, "sunlight_absorbed_by_an_opaque_piece_percent": 18, "daylight_through_a_10_nm_film_percent": 14, "width_of_hyperbolic_range_eV": 0.0, "absorption_of_a_small_sphere_in_water_um2_per_um3": {"400 to 700 nm": 7.5, "700 to 1350 nm": 1.6}, "mean_interband_ε2_from_800_to_2500_nm": 80}, "structure": {"cell": {"a": 2.947, "c": 26.215}, "sites": [["Ag", "2d", "1/3", "2/3", 0.1654], ["Ag", "2d", "1/3", "2/3", 0.4161], ["Ga", "1a", 0, 0, 0], ["Al", "1b", 0, 0, 0.5], ["Al", "2c", 0, 0, 0.2488], ["Al", "2d", "1/3", "2/3", 0.6673], ["Al", "2d", "1/3", "2/3", 0.918]], "relaxed_in": "r²SCAN", "starting_structure": "a calculated one from the Alexandria database"}, "ground_state": {"method": "r²SCAN", "program": "dft", "energy_above_hull_meV_per_atom": 25, "magnetic_order": "none"}, "notes_on_the_results": {"notes": ["The free electrons' plasma energy is 6.83 eV (7.6 across c and 5.0 along c). The plasmon is given for light polarised across c, where the crystal conducts best. With the transitions between bands, the lowest plasmon lies at 12.91 eV, where that polarisation's ε₁ rises through zero and ε₂, with the free electrons' part, is 0.84.", "For light polarised across c, the ε₂ of the transitions between bands is already over 1 at 0.3 eV, the lowest energy that is looked at, so no onset is given. A clear window, in which it stays under 1 just above the plasmon, is looked for only where the plasmon lies under 5 eV.", "At 633 nm, depending on the polarisation, it reflects 84% across c and 76% along c, a contrast of 8 points.", "The absorption of a small sphere of it in water has no strong, clear peak between 0.5 and 5 eV, but rises to 96 μm² per μm³ by 5 eV. The sphere's plasmon needs ε₁ near −3.5 and a small ε₂.", "From 1.26 eV to 1.45 eV, ε₁ is negative for one polarisation and positive for another. But to count as hyperbolic it has to be larger in size than ε₂ in both, and no such range is 0.05 eV wide. Within that stretch it comes nearest at 1.36 eV, where ε is −60 + 36i across c and 6.0 + 57i along c."]}, "run_times": {"this_property": ["r²SCAN single point with independent-particle optics (12 atoms, 441 k-points, 118 bands, k·p interpolation between the k-points): 1.8 min on 4 vCPUs (AMD EPYC)."]}}